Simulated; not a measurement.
{"material": "amorphous Zr₉₂Ba₈ oxide", "family": "amorphous high-κ oxides", "design": {"base": "Zr", "second": "Ba", "second_percent": 8, "third": null, "third_percent": 0, "fourth": null, "fourth_percent": 0, "nitrogen": 0}, "nominal_atomic_percent": {"Ba": 2.74, "O": 65.75, "Zr": 31.51}, "method": "One cell of this glass, which learned potentials quenched from the melt and DFT then relaxed. One cell's values scatter about the glass's. Springs kept the hot anions from pairing. So fast a quench leaves more disorder than a real glass has, and the composition may really crystallise or unmix. VASP then calculated the cells in r²SCAN+rVV10 at one k-point, without spin. A cell counts as relaxed if no force is over 0.15 eV/Å. A learned potential proposes how the ions follow a strain or a field, and directions in which it slides are pinned. That can leave one cell's modulus a fifth too high. The moduli are Voigt's averages, an upper bound. Neighbours are counted within 1.32 times the cation's usual distance to its three nearest anions, and their means are over the cations. The mean bond length averages each kind of bond's median. The formation energy is from the elements' crystals and molecules, whose runs had their own cutoff and k-meshes, with no correction. The electrons' responses are plain r²SCAN's. The spectrum is of independent electrons on a finer mesh, with the empty bands raised by HSE06's shift. Tauc's line is fitted where α is 30,000 to 200,000 per cm, and no gap is given where it ends well below the cells' lowest transitions. The index is at 633 nm, from ε∞ in a finite field, with that spectrum's dispersion.", "check_against_measurements": {"summary": "Against measurements on dense films and bulk glasses of oxides and oxynitrides, this method's mean error, and its root-mean-square error in a change, were: density 1% low and 5% (45 cases); Young's modulus 18% low and 21% (29 cases); index 1% high and 3% (34 cases); dielectric constant κ 3% low and 37% (76 cases); Tauc gap 13% low and 23% (31 cases, and 1 with no value). Over amorphous materials of all sorts, they were 1% high and 2% for 50 bond lengths, and 1% high and 13% for 53 coordination numbers. No formation energy or thermal conductivity was compared.", "properties": {"density": {"bar": "met", "least_change_taken_as_resolved": "12%"}, "Young's modulus": {"bar": "missed, with an error in a change of 21% (23% among films), against a bar of 11% and 64% for predicting no change", "least_change_taken_as_resolved": "26%"}, "refractive index": {"bar": "missed, with an error in a change of 4.1% among films, against a bar of 3.5% and 19% for predicting no change", "least_change_taken_as_resolved": "7%"}, "dielectric constant κ": {"bar": "missed, with an error in a change of 37% (45% among films), against a bar of 15% and 90% for predicting no change", "least_change_taken_as_resolved": "57%"}, "Tauc gap": {"bar": "missed, with an error in a change of 23%, against a bar of 9% and 39% for predicting no change", "least_change_taken_as_resolved": "26%"}, "mean bond length": {"bar": "missed, with an error in a change of 2.7% among films, against a bar of 2% and 22% for predicting no change", "least_change_taken_as_resolved": "4%"}, "mean coordination number": {"bar": "missed, with an error in a change of 13% (15% among films), against a bar of 10% and 69% for predicting no change", "least_change_taken_as_resolved": "17%"}}}, "known_limit": "In the comparison with measurements, five of nine films with much La or Zr had a calculated κ of 1.6 to 1.8 times the measured one, though two of LaLuO₃ had a third too little. So a rise in κ that comes from adding either may not be real.", "atoms_in_the_cell": {"Ba": 3, "O": 65, "Zr": 31}, "density_g_per_cm3": 5.35, "youngs_modulus_gpa": 108.415, "mean_coordination": 6.441, "mean_bond_length_angstrom": 2.2, "formation_energy_ev_per_atom": -3.64, "bulk_modulus_gpa": 82.021, "shear_modulus_gpa": 42.36, "failures": [], "structure_from_the_learned_potential": {"cubic_cell_side_angstrom": 11.006, "positions_angstrom": {"Ba": [[8.634, 3.896, 3.15], [0.591, 10.712, 1.679], [4.904, 10.234, 0.375]], "O": [[7.665, 10.545, 10.734], [0.638, 10.656, 8.779], [2.259, 6.774, 5.136], [9.584, 10.283, 3.455], [10.188, 8.455, 6.751], [1.752, 5.04, 0.637], [5.053, 2.154, 3.225], [9.982, 4.664, 0.788], [4.98, 7.205, 2.06], [7.285, 1.198, 4.915], [5.306, 7.229, 5.186], [8.117, 1.49, 2.0], [9.603, 10.97, 6.319], [10.077, 1.322, 10.653], [6.318, 8.096, 10.297], [1.226, 5.626, 3.054], [0.223, 6.074, 6.965], [0.647, 4.298, 5.503], [2.763, 9.21, 10.313], [3.096, 2.72, 1.033], [1.239, 1.872, 6.893], [7.193, 7.498, 7.174], [9.867, 6.284, 3.063], [6.277, 1.932, 7.495], [9.141, 5.679, 5.479], [7.821, 3.921, 6.875], [7.994, 6.605, 0.503], [4.302, 3.396, 8.838], [4.221, 6.755, 10.079], [0.25, 2.798, 2.902], [9.942, 8.313, 1.329], [1.856, 2.446, 9.388], [6.607, 5.526, 9.566], [3.612, 8.587, 3.747], [7.391, 6.935, 3.776], [3.694, 6.921, 7.36], [5.702, 5.389, 7.231], [3.708, 0.459, 8.293], [2.002, 9.535, 6.361], [9.653, 2.659, 5.39], [5.689, 10.504, 2.995], [1.059, 0.297, 4.383], [1.96, 7.533, 1.415], [2.586, 2.545, 4.025], [7.641, 9.246, 4.85], [5.905, 1.663, 0.202], [6.865, 4.368, 1.227], [8.987, 8.524, 9.081], [0.147, 6.966, 10.419], [4.56, 4.64, 0.332], [7.765, 3.135, 9.811], [3.3, 4.02, 6.364], [2.088, 5.315, 8.983], [4.676, 9.127, 7.744], [7.466, 9.019, 2.106], [7.274, 10.725, 7.51], [10.983, 8.254, 4.242], [1.499, 7.905, 8.49], [4.204, 1.573, 5.86], [6.212, 4.366, 4.613], [4.798, 10.082, 5.332], [9.501, 5.42, 8.726], [3.067, 0.017, 2.186], [9.72, 2.488, 7.964], [3.71, 4.783, 3.184]], "Zr": [[0.124, 1.528, 8.968], [8.039, 1.416, 0.011], [10.52, 7.296, 8.506], [2.269, 7.219, 10.326], [7.702, 0.05, 3.373], [5.314, 0.067, 7.027], [3.664, 8.352, 5.849], [6.304, 3.794, 8.349], [0.027, 6.32, 1.352], [5.513, 7.137, 8.421], [5.895, 8.41, 3.607], [2.256, 5.618, 7.006], [2.903, 3.969, 10.322], [8.305, 9.162, 6.865], [3.965, 0.428, 3.776], [9.855, 4.323, 6.873], [0.117, 9.903, 5.439], [3.093, 2.271, 7.527], [9.026, 8.198, 3.195], [8.223, 8.612, 10.96], [6.984, 5.917, 5.627], [0.131, 6.243, 4.738], [1.964, 3.696, 2.395], [5.873, 6.235, 0.448], [8.231, 1.605, 6.602], [3.054, 6.818, 2.968], [0.62, 2.237, 4.862], [2.352, 9.807, 8.456], [8.537, 4.912, 10.473], [4.423, 3.518, 4.68], [5.29, 3.052, 1.376]]}}, "structure_relaxed_by_dft": {"cubic_cell_side_angstrom": 10.993, "positions_angstrom": {"Ba": [[8.654, 3.889, 3.152], [0.515, 10.784, 1.687], [4.892, 10.27, 0.354]], "O": [[7.686, 10.57, 10.712], [0.655, 10.642, 8.827], [2.251, 6.753, 5.128], [9.565, 10.274, 3.522], [10.155, 8.392, 6.678], [1.741, 5.01, 0.646], [5.045, 2.125, 3.232], [9.968, 4.663, 0.795], [4.987, 7.189, 2.071], [7.24, 1.175, 4.966], [5.278, 7.213, 5.162], [8.125, 1.486, 2.028], [9.609, 10.943, 6.343], [10.091, 1.356, 10.677], [6.294, 8.108, 10.276], [1.212, 5.6, 3.058], [0.22, 6.05, 6.946], [0.668, 4.281, 5.494], [2.811, 9.169, 10.263], [3.123, 2.721, 1.041], [1.259, 1.858, 6.909], [7.193, 7.481, 7.146], [9.844, 6.287, 3.056], [6.256, 1.931, 7.51], [9.125, 5.645, 5.462], [7.817, 3.875, 6.864], [7.978, 6.625, 0.514], [4.316, 3.4, 8.849], [4.211, 6.705, 10.046], [0.265, 2.745, 2.907], [9.916, 8.327, 1.312], [1.883, 2.445, 9.403], [6.607, 5.535, 9.54], [3.584, 8.573, 3.726], [7.393, 6.961, 3.783], [3.674, 6.913, 7.356], [5.688, 5.374, 7.198], [3.732, 0.437, 8.277], [1.967, 9.499, 6.36], [9.663, 2.635, 5.391], [5.641, 10.506, 2.994], [1.146, 0.28, 4.39], [1.962, 7.488, 1.393], [2.609, 2.5, 4.016], [7.569, 9.269, 4.856], [5.91, 1.694, 0.216], [6.91, 4.351, 1.184], [8.977, 8.529, 9.048], [0.131, 6.95, 10.399], [4.565, 4.662, 0.385], [7.775, 3.139, 9.787], [3.308, 3.999, 6.366], [2.075, 5.297, 8.961], [4.688, 9.103, 7.682], [7.449, 9.058, 2.099], [7.275, 10.726, 7.523], [0.009, 8.244, 4.19], [1.474, 7.892, 8.472], [4.21, 1.578, 5.872], [6.225, 4.362, 4.567], [4.721, 10.084, 5.293], [9.479, 5.411, 8.705], [3.016, 0.013, 2.133], [9.725, 2.478, 7.973], [3.704, 4.754, 3.201]], "Zr": [[0.147, 1.536, 8.98], [8.045, 1.455, 0.03], [10.495, 7.273, 8.48], [2.261, 7.202, 10.288], [7.644, 0.056, 3.395], [5.326, 0.067, 6.976], [3.641, 8.337, 5.833], [6.307, 3.794, 8.339], [0.03, 6.318, 1.346], [5.497, 7.128, 8.387], [5.863, 8.436, 3.604], [2.25, 5.595, 6.976], [2.933, 3.982, 10.32], [8.295, 9.152, 6.863], [3.844, 0.435, 3.763], [9.848, 4.308, 6.863], [0.104, 9.88, 5.404], [3.116, 2.265, 7.552], [9.007, 8.202, 3.172], [8.202, 8.633, 10.934], [6.97, 5.921, 5.595], [0.114, 6.25, 4.733], [1.961, 3.686, 2.391], [5.862, 6.253, 0.439], [8.219, 1.605, 6.635], [3.057, 6.795, 2.962], [0.639, 2.218, 4.884], [2.356, 9.793, 8.427], [8.511, 4.925, 10.476], [4.446, 3.484, 4.694], [5.301, 3.068, 1.412]]}}, "run_times": ["melt and quench on the learned potential PET-MAD-S 1.6 (with VASP's single points, to correct its pressure), 6 runs (99 to 102 atoms): 6,156 to 12,472 s each on 4 vCPUs (AMD EPYC).", "r²SCAN+rVV10 relaxation in VASP, 6 runs (99 to 102 atoms): 399 to 910 s each on 16 vCPUs (AMD EPYC).", "r²SCAN response to a field in VASP, 4 runs (99 to 102 atoms): 2,550 to 3,285 s each on 16 vCPUs (AMD EPYC).", "r²SCAN+rVV10 force constants in VASP, 4 runs (99 to 102 atoms): 492 to 794 s each on 16 vCPUs (AMD EPYC).", "r²SCAN+rVV10 elastic constants in VASP, 6 runs (99 to 102 atoms): 607 to 2,295 s each on 16 vCPUs (AMD EPYC, Intel Xeon).", "HSE06 levels in VASP, 4 runs (99 to 102 atoms): 149 to 433 s each on 16 vCPUs (AMD EPYC, Intel Xeon).", "r²SCAN optical spectrum in VASP, 4 runs (99 to 102 atoms): 1,072 to 1,407 s each on 16 vCPUs (AMD EPYC, Intel Xeon)."]}